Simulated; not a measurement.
{"formula": "Co2CrGa", "space_group": "Fm-3m", "property": "surface energy and work function", "of": {"face": "(1 1 0)", "termination": "Co2CrGa, with Co2CrGa at 2.01 Å beneath it as cut"}, "method": {"name": "r²SCAN on a slab", "program": "dft", "known_error": "In our r²SCAN tests on four faces of Fe and Ni, work functions were 0.25 to 1.0 eV too low, and Fe's mean surface energy matched measurement; other magnets' are untested."}, "notes": ["Those differ slightly, which adds to the error of any difference between the runs, and can by itself fail a check.", "The slab was started in the crystal's magnetic order, and no other was tried at the face.", "The surface stress is rough: in our test on one face of a metal, it went from 0.8 to 1.9 N/m with the mesh and the thickness.", "The moments are sizes, for each element's outermost atoms, however deep those lie. Each is within a sphere whose radius is about 0.4 of its atom's shortest bond, so a change in that bond at the face changes the value by that alone.", "The cut breaks 17.6 Co–Co (2.84 Å), 17.6 Co–Cr (2.46 Å), 17.6 Co–Ga (2.46 Å) and 17.6 Cr–Ga (2.84 Å) bonds per nm², for the two new faces together.", "The slab is bare and stoichiometric. A learned potential (PET-OMat) chose its cut and starting positions, from which r²SCAN relaxed it. A reconstruction may have been missed, and no other thickness was tried.", "The remaining notes are on the crystal's structure and ground state.", "r²SCAN puts the magnetic metals Cr, Fe and Co too low in energy beside many of their compounds, so one that has been made can seem unstable, most of all where that element is among its competing phases.", "r²SCAN can give a metal moments that are too large, or that the real one lacks, and can choose the wrong order."], "caution": "The crystal's structure or ground state is in some doubt; see the notes after the results.", "structure": {"cell": {"a": 5.674}, "sites": [["Co", "8c", 0.25, 0.25, 0.25], ["Cr", "4a", 0, 0, 0], ["Ga", "4b", 0.5, 0.5, 0.5]], "relaxed_in": "r²SCAN", "starting_structure": "a measured one from the Crystallography Open Database", "slab": {"atoms": 24, "thickness_A": 12.0, "surface_cell": {"a": 4.01, "b": 5.67, "gamma": 90.0}}}, "values": {"surface_energy_J_per_m2": 2.34, "work_function_eV": 4.62, "tensile_surface_stress_averaged_over_directions_N_per_m": 0.7, "outer_atoms_move_out_from_slab_middle_A": {"Cr": -0.06, "Ga": -0.01, "Co": 0.04}, "moment_within_spheres_of_topmost_atoms_μB": {"Cr": 2.48, "Co": 1.36}, "their_moment_within_spheres_in_the_crystal_μB": {"Cr": 1.65, "Co": 0.85}}, "ground_state": {"method": "r²SCAN", "program": "dft", "energy_above_hull_meV_per_atom": 35, "magnetic_order": "ferromagnetic"}, "notes_on_the_results": {"notes": ["The remaining notes are on the crystal's structure and ground state.", "Its volume ends 7% smaller than in the measured structure from which it began, which is beyond the usual error."]}, "run_times": {"this_property": ["The learned potential PET-OMat, first guess at the structure, which DFT may not use (4 atoms): 9 s on 4 vCPUs (AMD EPYC).", "The learned potential PET-OMat, screening and relaxations of candidate slabs, 3 runs (at most 96 atoms): from 26 s (1 face) to 44 s (7 faces) on 16 vCPUs, summing to 97 s.", "r²SCAN relaxation in a fixed cell (24 atoms, 63 k-points, spin-polarised, cell with vacuum, 6 steps): 69 s on 16 vCPUs (AMD EPYC).", "r²SCAN single point, 4 runs (spin-polarised): from 50 s (4 atoms, 4,508 k-points) to 8.8 min (24 atoms, 140 k-points, cell with vacuum) on 4 vCPUs (Intel Xeon), summing to 13 min.", "r²SCAN single point, 5 runs (spin-polarised): from 30 s (16 atoms, 196 k-points, cell with vacuum) to 2.6 min (32 atoms, 112 k-points, cell with vacuum) on 16 vCPUs, summing to 6.5 min.", "r²SCAN relaxation in a fixed cell, with its SCF unconverged (16 atoms, 81 k-points, spin-polarised, cell with vacuum, 2 steps): 4.7 min on 16 vCPUs (Intel Xeon).", "r²SCAN relaxation in a fixed cell, 3 runs (spin-polarised, cell with vacuum): from 4.1 min (16 atoms, 81 k-points, 5 steps) to 20 min (32 atoms, 54 k-points, 6 steps) on 16 vCPUs, summing to 35 min.", "r²SCAN relaxation in a fixed cell (32 atoms, 54 k-points, spin-polarised, cell with vacuum, 7 steps): 2.1 min on 16 vCPUs (AMD EPYC).", "Together these used 15 vCPU-hours.", "These runs were for 5 cuts of its faces together."]}}